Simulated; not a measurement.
{"formula": "AgBr", "space_group": "Fm-3m", "property": "a first look at the phonon spectrum and its stability", "method": {"name": "harmonic phonons in a learned potential, starting from the crystal as relaxed in r²SCAN", "program": "the learned potential PET-OMat", "settings": {"potential": "PET-OMat"}, "run_in": "PET-OMat", "by_quantity": ["standard entropy: PET-OMat, harmonic, on a structure that the potential relaxed and DFT didn't, at 298 K", "heat capacity: PET-OMat, harmonic, at constant volume, on a structure that the potential relaxed and DFT didn't, at 298 K", "highest phonon at Γ without LO–TO splitting: PET-OMat, harmonic, on a structure that the potential relaxed and DFT didn't"], "in_general": "The potential, and not DFT, relaxes the crystal. Force constants come from moving each atom in a supercell. A potential has no electric fields or spins, so the LO–TO splitting is missing. In PET-MAD, 14 of 217 non-magnetic crystals known at room temperature have imaginary modes, and nine in ten of the stable ones' entropies lie within 8% of measured ones (CRC Handbook; Robie and Hemingway, 1995). The potential gives the forces, and no DFT is run. Our own scripts relax the crystal, and find the force constants and frequencies at the calculated wavevectors. phonopy interpolates, and the scripts sum over its modes."}, "notes": ["Dispersion: every mode's frequency in cm⁻¹ along three lines from Γ, in the reciprocal axes of the conventional cell, up to the wave that doubles the primitive cell. A point with * is interpolated."], "structure": {"cell": {"a": 5.785}, "sites": [["Ag", "4a", 0, 0, 0], ["Br", "4b", 0.5, 0.5, 0.5]], "relaxed_in": "r²SCAN", "starting_structure": "a measured one from the Crystallography Open Database"}, "values": {"has_no_imaginary_phonon_by_a_learned_potential": true, "lowest_optical_phonon_at_Γ_(negative_if_imaginary)_by_a_learned_potential_in_cm⁻¹": 70, "highest_phonon_at_Γ_without_the_LO_shift_by_a_learned_potential_in_cm⁻¹": 70, "lowest_phonon_among_the_waves_that_double_the_cell_(negative_if_imaginary)_by_a_learned_potential_in_cm⁻¹": 22, "most_imaginary_phonon_(negative_or_0_if_there_is_none)_by_a_learned_potential_in_cm⁻¹": 0, "top_of_the_phonon_spectrum_by_a_learned_potential_in_cm⁻¹": 121, "mean_phonon_frequency_by_a_learned_potential_in_cm⁻¹": 67, "ratio_of_the_lowest_phonon_gap's_upper_edge_to_its_lower_(1_if_there_is_no_gap)_by_a_learned_potential": 1, "zero-point_energy_by_a_learned_potential_in_meV_per_atom": 12.5, "vibrational_entropy_at_298_K_by_a_learned_potential_in_J/(K·mol_of_atoms)": 55.7, "harmonic_heat_capacity_at_298_K_by_a_learned_potential_in_J/(K·mol_of_atoms)": 24.7}, "notes_on_the_results": {"notes": ["Harmonic phonons in the learned potential PET-OMat, which learned PBE, from moving each atom in a supercell at least 20 Å across. The potential itself relaxed the crystal, to 24.87 Å³ per atom, and every value here is for that structure, which DFT didn't relax. The potential has no electric fields, so a polar insulator's LO–TO splitting is missing, and the top of its spectrum may be too low.", "Stability: no mode is imaginary at the wavevectors that were calculated, and the interpolation finds none between them, though it can miss a weak instability to a uniform strain.", "At Γ the optical modes are at 70 (×3) cm⁻¹. The whole spectrum's top is 121 cm⁻¹.", "On the zone's boundary, where a wave doubles the cell, the lowest mode at each point is 22 cm⁻¹ at L and 33 cm⁻¹ at X. The softest has 100% of its kinetic energy on Br, and moves the atoms mostly across the wavevector. Br moves furthest.", "The spectrum has no gap wider than 6 cm⁻¹.", "The mean frequency is 67 cm⁻¹. By element it is 57 for Ag and 77 for Br. At 298 K the root-mean-square displacement along one axis is 0.182 Å for Ag and 0.191 Å for Br.", "The zero-point energy is 12.5 meV per atom, and the vibrational free energy, with it, is −94 meV per atom at 298 K, −299 at 600 K and −631 at 1000 K. At 298 K the entropy is 55.7 and the heat capacity at constant volume 24.7 J/(K·mol of atoms), which is 99% of 3R. These leave out anharmonicity, thermal expansion and any part of the electrons or spins.", "Along (ζ, 0, 0), ζ = 0: 0 (×3), 70 (×3); ζ = 1/4*: 18 (×2), 39, 75 (×2), 94; ζ = 1/2: 26 (×2), 69, 82 (×2), 100; ζ = 3/4*: 31 (×2), 60, 90 (×2), 110; ζ = 1: 33 (×2), 46, 93 (×2), 117.", "Along (ζ, ζ, 0), ζ = 0: as above; ζ = 1/4: 18, 22, 53, 59, 77, 114; ζ = 1/2: 24, 35, 56, 78, 95, 109; ζ = 3/4: 39, 43, 59, 77, 103, 111; ζ = 1: 33 (×2), 46, 93 (×2), 117.", "Along (ζ, ζ, ζ), ζ = 0: as above; ζ = 1/8*: 16 (×2), 34, 68 (×2), 99; ζ = 1/4*: 26 (×2), 61, 62 (×2), 121; ζ = 3/8*: 26 (×2), 56 (×2), 83, 119; ζ = 1/2: 22 (×2), 55 (×2), 89, 121."]}, "run_times": {"this_calculation": ["The learned potential PET-OMat, relaxation, and finite-displacement phonons in a supercell (256 atoms, 12 displacements): 17 s on 4 vCPUs (AMD EPYC).", "phonopy, phonon spectrum and thermal properties from given force constants (2 atoms): 2 s on 4 vCPUs (AMD EPYC).", "phonopy, phonon dispersion from given force constants (2 atoms): 2 s on 4 vCPUs (AMD EPYC).", "Together these used 84 vCPU-seconds."]}}